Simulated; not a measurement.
{"formula": "LaVO3", "space_group": "Imma", "property": "magnetocrystalline anisotropy and orbital moments", "method": {"name": "r²SCAN with spin–orbit coupling, in the projected form, by second variation, without the spins' canting", "program": "dft", "known_error": "Our tests hardly cover such a crystal, and so don't give its error. r²SCAN has no unique form for spins that can tilt. On 60 random magnets with small cells, in the DFT code but with older PAW data and coarser k-meshes, the spin–orbit part in its multicollinear form, which we trust less, differed from the projected form's by a median of 21%, and had the other sign for 6."}, "notes": ["Spin–orbit coupling is added to the collinear state by second variation. In r²SCAN the spin moments within atomic spheres are V ±1.46 μB. This calculation leaves out the U, so its moments and gap differ from the ground state's. Without spin–orbit coupling, and on a rough k-mesh, the gap is about 0.6 eV.", "The remaining notes are on the crystal's structure and ground state.", "In our tests on oxides, the gap in r²SCAN with a U missed measured ones by 0.5 eV on average, and was about as often too wide as too narrow.", "r²SCAN+U can choose the wrong magnetic order, or give one to a crystal that really has none.", "With a U, an order of the d orbitals can distort a crystal far more than it really does."], "caution": "Some of these results are doubtful; see the notes after them.", "values": {"anisotropy_constant_MJ_per_m3": 0.081, "anisotropy_energy_meV_per_magnetic_atom": 0.031, "easy_axis": "a", "hard_axis": "b", "direction_is_clear_of_the_known_error": false, "orbital_moments_μB": {"spins along a": {"V": -0.031}, "spins along c": {"V": -0.028}}}, "structure": {"cell": {"a": 5.458, "b": 7.947, "c": 5.582}, "sites": [["La", "4e", 0, 0.25, 0.4954], ["V", "4a", 0, 0, 0], ["O", "4e", 0, 0.25, 0.9188], ["O", "8g", 0.25, 0.0452, 0.25]], "relaxed_in": "r²SCAN+U (U = 1 eV on V)", "starting_structure": "a calculated one from the Open Quantum Materials Database"}, "ground_state": {"method": "r²SCAN+U", "program": "dft", "energy_above_hull_meV_per_atom": 0, "magnetic_order": "antiferromagnetic"}, "notes_on_the_results": {"notes": ["In the calculated order, spins are parallel out to 3.90 Å, and opposed in all of the V–V pairs at 3.97 Å and in none at 5.46 Å. The real crystal's pattern can be another.", "These values may be far off, even in sign, since it is an insulator whose V has 2 of one spin's d orbitals, and none of the other's, over 80% full.", "The easiest direction comes out as a. Spins along c cost 0.0308 meV per magnetic atom more, and along b, the hardest, 0.1099. The barrier between the first two is K = 0.081 MJ/m³. K is less than semilocal functionals usually miss by in an insulator, so which direction is easier isn't settled.", "In meV per magnetic atom, the energy along c less that along a is made of +0.0306 from spin–orbit coupling in second variation and +0.0002 from the dipolar fields between the atoms (without a sample's shape). Half the change in each element's spin–orbit energy is La +0.0049, V +0.0242, O +0.0014. That splits what two elements cause together equally between them, and would add up to the first part if second order were exact.", "Orbital moments are means over a site's atoms, projected on orthogonalised (Löwdin) atomic orbitals, in second variation, and positive where parallel to the atom's spin.", "The dipolar part is summed over the spin density of the run without spin–orbit coupling. It leaves out each atom's field on itself, taking an atom to be all the points that lie nearest to it. With touching spheres as the atoms, it would be +0.0015 meV per magnetic atom, in place of +0.0002.", "In its projected form, r²SCAN sees the spin density only along the direction that is being tested, so a tilt of the spins away from that direction has no exchange field. Symmetry lets the spins cant when they lie along some of these directions. The projected form leaves out the energy of that canting, which can exceed the whole anisotropy, and reverse its sign. Second variation in the multicollinear form, which includes canting but can also give an ion a false anisotropy, above all one of spin ½, would make the whole energy along c less that along a +0.0327 meV per magnetic atom, in place of +0.0308.", "The finest k-mesh has 512 points, with a smearing of 0.05 eV. The directions are compared by their free energies at that smearing. The PAW data and the cutoff, of 594 eV, are the defaults of the DFT code.", "The anisotropy is for 0 K, and includes the dipolar energy. We haven't tested the orbital moments against measurements. The anisotropy belongs to the distorted crystal, and can be quite different in space group R-3c, with which the relaxation began.", "The remaining notes are on the crystal's structure and ground state.", "The crystal's relaxation began in space group R-3c with 10 atoms in the primitive cell, and didn't keep that symmetry.", "The lowest calculated mixture of competing phases rests on the fitted energy of V, with which that metal's compounds are usually off by 0.1 eV for each of its atoms, and seldom by over 0.3. Alloys and other metal-rich compounds of V are left out in r²SCAN+U, and one of them might lower the mixture."]}, "run_times": {"this_property": ["r²SCAN single point, 2 runs (20 atoms, spin-polarised): 24 s (54 k-points) and 26 s (64 k-points) on 4 vCPUs (Intel Xeon).", "NumPy and SciPy, dipolar sum over the spin density: 10 s on 4 vCPUs (Intel Xeon).", "r²SCAN single point with force-theorem magnetic anisotropy, continued from the converged state, 3 runs (20 atoms, 64 k-points, spin-polarised): from 92 s to 5.0 min (512-point k-mesh for the non-self-consistent bands) on 4 vCPUs (Intel Xeon), summing to 11 min.", "Together these used 48 vCPU-minutes."]}}